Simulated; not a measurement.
{"formula": "Ag3InF6", "space_group": "P2_1/c", "property": "band gap", "method": {"name": "HSE06, without phonons or spin–orbit coupling, but for the values that name the coupling", "program": "dft", "known_error": "In our tests on 80 compounds of Cu or Ag, HSE06 missed the measured gap by 0.35 eV on average, and was usually too narrow."}, "caution": "The crystal's structure or ground state is in some doubt; see the notes after the results.", "structure": {"cell": {"a": 5.768, "b": 6.269, "c": 9.578, "beta": 121.28}, "sites": [["Ag", "2a", 0, 0, 0], ["Ag", "4e", 0.2039, 0.0736, 0.7455], ["In", "2d", 0.5, 0, 0.5], ["F", "4e", 0.1541, 0.1692, 0.4496], ["F", "4e", 0.257, 0.7286, 0.4148], ["F", "4e", 0.4115, 0.0748, 0.2653]], "relaxed_in": "r²SCAN", "starting_structure": "a calculated one from the Materials Project"}, "values": {"band_gap_eV": 2.73, "gap_type": "direct", "valence_top_at": "Γ", "conduction_bottom_at": "Γ", "least_direct_gap_eV": 2.73, "band_gap_with_spin_orbit_eV": 2.65}, "ground_state": {"method": "r²SCAN", "program": "dft", "energy_above_hull_meV_per_atom": 13, "band_gap_eV": 1.26, "magnetic_order": "none"}, "notes_on_the_results": {"notes": ["The gap with spin–orbit coupling is HSE06's, less the 0.08 eV that the coupling takes from the gap in r²SCAN on this structure.", "The remaining notes are on the crystal's structure and ground state.", "Learned potentials relaxed some other structures of this formula and put them higher, and DFT didn't calculate them, so one may still be lower."]}, "run_times": {"this_property": ["HSE06 single point with band energies (20 atoms, 60 k-points, bands at 7 k-points): 26 s on 16 vCPUs (AMD EPYC).", "r²SCAN+SOC single point with band energies (20 atoms, 36 k-points, with a search for the band edges over many further k-points): 26 s on 16 vCPUs (AMD EPYC).", "Together these used 14 vCPU-minutes.", "Of these, the runs added for a study of the band edges with spin–orbit coupling (methods run: r²SCAN+SOC) used 6.9 vCPU-minutes.", "A calculation may also rest on runs that weren't added for it."]}}